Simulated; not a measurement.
{"formula": "Ta6C3N", "space_group": "R3", "property": "optical response and colour of a metal", "method": {"name": "r²SCAN", "program": "dft", "known_error": "In our tests on 21 metals, its reflectance near 633 nm missed the measured one by 4 percentage points in the median, but by 19 to 28 in copper, TiN and AuAl₂, and in an earlier test by 38 in VN."}, "notes": ["The spectrum is that of independent particles, without local fields or spin–orbit coupling. The free electrons' damping isn't calculated, but taken as 0.1 eV. The transitions between bands are smeared by 0.1 eV, and their lifetimes, which would smooth peaks and dips, are left out.", "A reflectance is a flat surface's at normal incidence, and the colour is that of its mirror reflection in daylight. They and ε are means over polarisations. The film is free-standing and has that mean ε, and the sunlight is AM1.5G. The sphere is far smaller than the wavelength, and a value for a range is a mean over photon energy.", "The lowest plasmon is taken as the first energy at which ε₁ rises through zero with an ε₂ under 2, or under 5 if that zero is sharp. The strongest peak of energy loss can lie far higher. Over 8 eV ε₁ often grazes zero, so the plasmon can be many eV wide, and another zero could have counted. Its energy hasn't been tested against measurement."], "values": {"unscreened_plasma_energy_of_free_electrons_eV": 3.29, "least_unscreened_plasma_energy_over_polarisations_eV": 3.2, "polarisation_of_plasmon_and_onset": "none, as they are those of the mean ε", "lowest_plasmon_eV": 19.96, "interband_onset_eV": null, "reflectance_percent": {"450 nm": 48, "550 nm": 53, "633 nm": 53, "650 nm": 54}, "permittivity_at_633_nm": {"ε1": 4.5, "ε2": 23}, "interband_ε2": {"0.5 eV": 38, "0.75 eV": 28, "1 eV": 30, "1.25 eV": 32, "1.5 eV": 29, "2 eV": 22, "3 eV": 15, "5 eV": 10}, "colour_CIELAB": {"L*": 78, "a*": -1, "b*": 4, "C*": 5}, "sunlight_absorbed_by_an_opaque_piece_percent": 45, "daylight_through_a_10_nm_film_percent": 20, "width_of_hyperbolic_range_eV": 0.0, "absorption_of_a_small_sphere_in_water_um2_per_um3": {"400 to 700 nm": 13, "700 to 1350 nm": 4.1}, "mean_interband_ε2_from_800_to_2500_nm": 30}, "structure": {"cell": {"a": 5.401, "c": 15.026}, "sites": [["Ta", "9b", 0, 0.3268, 0], ["Ta", "9b", 0.0081, 0.6688, 0.1668], ["C", "3a", 0, 0, 0.0898], ["C", "3a", 0, 0, 0.4104], ["C", "3a", 0, 0, 0.9098], ["N", "3a", 0, 0, 0.5913]], "relaxed_in": "r²SCAN", "starting_structure": "a calculated one from the Alexandria database"}, "ground_state": {"method": "r²SCAN", "program": "dft", "energy_above_hull_meV_per_atom": 74, "magnetic_order": "none"}, "notes_on_the_results": {"notes": ["The DFT code found the electrons' ground state again for the spectrum, with its own PAW datasets, at the structure that an earlier build had relaxed. The spectrum's ε₁ includes, at each photon energy, the part from the empty bands above those that are summed, and from the atoms' cores where their datasets allow that.", "The free electrons' plasma energy is 3.29 eV (3.2 across c and 3.5 along c). The mean ε₁ first rises through zero at 0.69 eV, but with an ε₂ of 31 that is too damped to count as a plasmon. The lowest zero that is sharp, or has little loss, is the plasmon at 19.96 eV.", "The mean ε₂ of the transitions between bands is already over 1 at 0.3 eV, the lowest energy that is looked at, so no onset is given. A clear window, in which it stays under 1 just above the plasmon, is looked for only where the plasmon lies under 5 eV.", "At 633 nm, depending on the polarisation, it reflects 54% across c and 51% along c, a contrast of 3 points.", "The absorption of a small sphere of it in water has no strong, clear peak between 0.5 and 5 eV, but rises to 43 μm² per μm³ by 5 eV. The sphere's plasmon needs ε₁ near −3.5 and a small ε₂.", "From 6.68 eV to 7.28 eV, ε₁ is negative for one polarisation and positive for another, and that is the widest of several such stretches. But to count as hyperbolic it has to be larger in size than ε₂ in both, and no such range is 0.05 eV wide. Within that stretch it comes nearest at 6.86 eV, where ε is 0.21 + 8.4i across c and −0.19 + 8.5i along c."]}, "run_times": {"this_property": ["r²SCAN single point with independent-particle optics (10 atoms, 448 k-points, 72 empty bands, k·p interpolation between the k-points): 1.9 min on 16 vCPUs (Intel Xeon)."]}}